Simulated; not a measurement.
{"formula": "MnPd7", "space_group": "Fm-3m", "property": "Raman spectrum", "method": {"name": "harmonic modes at Γ, from force constants by displacements in r²SCAN", "program": "The DFT code, with our own scripts for the modes and their symmetries", "known_error": "In our tests on 8 metals, half of 23 measured Raman lines were met within 2.1%, but three were 13 to 15% off."}, "notes": ["Scattering by magnons is left out.", "The k-points can move a metal's low modes far: in our tests a denser mesh raised one by half in one metal, and made a large imaginary one real in another.", "The remaining notes are on the crystal's structure and ground state.", "r²SCAN can give a metal moments that are too large, or that the real one lacks, and can choose the wrong order."], "values": {"lines_allowed_by_symmetry": 0, "strongest_line_cm-1": null, "strongest_line_percent_of_area": null, "strongest_line_efficiency_1e-9_per_cm_per_sr": 0, "total_efficiency_1e-9_per_cm_per_sr": 0, "lines": [], "optical_modes_by_where_symmetry_allows_them": {"infrared": "4T1u", "neither Raman nor infrared": "A2u + Eu + 2T2u"}}, "structure": {"cell": {"a": 7.816}, "sites": [["Mn", "4a", 0, 0, 0], ["Pd", "4b", 0.5, 0.5, 0.5], ["Pd", "24d", 0, 0.25, 0.25]], "relaxed_in": "r²SCAN", "starting_structure": "a calculated one from the Open Quantum Materials Database"}, "ground_state": {"method": "r²SCAN", "program": "dft", "energy_above_hull_meV_per_atom": 0, "magnetic_order": "ferromagnetic"}, "notes_on_the_results": {"notes": ["There is no first-order Raman line. Weaker scattering by pairs of phonons isn't calculated.", "A separate calculation of its harmonic spectrum, by frozen waves, found no imaginary mode at its own wavevectors."]}, "run_times": {"this_property": ["r²SCAN finite-difference Γ-point phonons with their ground state (8 atoms, 9×9×9 k-mesh, spin-polarised): 1.8 min on 16 vCPUs (AMD EPYC)."]}}